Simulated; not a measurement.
{"material": "amorphous Sn₆₄Mg₂₉Ga₇ oxide", "nominal_atomic_percent": {"Ga": 2.62, "Mg": 10.84, "O": 62.62, "Sn": 23.93}, "how_its_cells_were_made": "The learned potential PET-MAD-S 1.6 cooled 6 melts of about 99 atoms (starting temperature 3100 to 3800 K) at 69 to 220 K/ps, with its pressure corrected to DFT's, to 45% of their starting temperature, and then to 300 K in a few ps. VASP, in r²SCAN+rVV10 without spin, then relaxed each glass's atoms and volume at 0 K. Springs kept the hot anions from pairing. So fast a quench leaves more disorder than a real glass has, and the composition may really crystallise or unmix.", "cell": "Number 1 of 6. One cell's values scatter about the glass's.", "atoms_in_the_cell": {"Ga": 2, "Mg": 11, "O": 62, "Sn": 24}, "structure": {"method": "A learned potential's quench, last relaxed in r²SCAN+rVV10 by our DFT code.", "cubic_cell_side_angstrom": 10.665, "positions_angstrom": {"Ga": [[5.17, 7.81, 6.58], [0.28, 10.22, 5.66]], "Mg": [[10.65, 7.51, 9.7], [1.99, 2.09, 7.03], [7.32, 1.8, 1.27], [8.48, 2.42, 7.95], [2.85, 9.51, 7.67], [4.1, 6.82, 3.45], [8.25, 9.73, 0.05], [8.55, 7.88, 5.1], [7.75, 7.52, 8.45], [4.24, 4.54, 6.06], [10.48, 10.24, 1.54]], "O": [[9.98, 1.67, 8.99], [8.82, 6.8, 9.92], [1.67, 8.88, 9.16], [6.34, 3.36, 6.6], [2.2, 0.75, 8.46], [8.31, 5.37, 1.69], [8.26, 3.18, 10.46], [1.76, 7.89, 3.64], [10.09, 9.39, 10.3], [2.52, 2.71, 3.0], [1.58, 9.37, 1.4], [0.73, 6.14, 8.44], [4.63, 10.31, 7.31], [6.94, 1.02, 7.93], [0.55, 5.32, 2.73], [5.97, 6.23, 2.94], [5.49, 2.71, 1.41], [5.61, 6.03, 6.28], [5.98, 1.04, 5.24], [9.0, 4.24, 7.5], [3.42, 7.64, 7.26], [9.28, 9.67, 5.18], [0.01, 2.94, 2.2], [1.29, 3.74, 7.65], [0.72, 0.15, 3.36], [3.66, 2.61, 6.27], [8.11, 2.75, 3.0], [2.94, 3.46, 10.63], [6.01, 0.26, 2.75], [7.17, 8.55, 3.77], [3.31, 6.42, 10.11], [6.83, 8.39, 0.87], [5.75, 7.81, 8.49], [9.21, 6.62, 3.67], [1.85, 9.31, 5.88], [7.78, 9.46, 8.7], [6.53, 0.18, 0.06], [9.42, 8.51, 1.97], [5.33, 3.38, 3.9], [3.74, 0.63, 1.35], [3.5, 5.26, 2.12], [9.06, 0.84, 1.0], [0.91, 1.3, 5.7], [8.58, 1.63, 6.02], [5.94, 5.38, 0.23], [3.74, 0.22, 4.08], [3.94, 8.48, 2.07], [0.36, 6.57, 5.7], [4.75, 1.55, 9.15], [3.84, 4.75, 8.16], [8.44, 6.87, 6.75], [0.54, 4.2, 10.64], [1.08, 6.93, 0.64], [4.49, 8.33, 4.83], [6.73, 9.13, 6.21], [6.88, 5.37, 8.62], [7.9, 4.55, 4.81], [10.56, 3.75, 4.83], [1.14, 1.1, 0.2], [10.21, 10.12, 7.43], [4.24, 9.42, 10.16], [3.2, 5.8, 4.94]], "Sn": [[5.39, 4.59, 2.04], [5.15, 1.69, 7.09], [5.01, 6.02, 9.13], [10.14, 2.4, 0.2], [9.34, 4.5, 3.33], [0.42, 10.62, 9.16], [4.43, 1.79, 2.96], [5.33, 9.73, 1.23], [0.23, 7.26, 2.45], [7.38, 5.2, 6.64], [2.47, 9.72, 3.13], [2.19, 7.3, 5.69], [5.8, 9.82, 4.5], [7.66, 7.29, 2.34], [3.1, 1.47, 10.26], [8.26, 10.41, 6.82], [7.22, 2.61, 4.8], [0.0, 5.02, 6.82], [2.05, 4.83, 9.2], [7.94, 5.12, 10.37], [5.84, 10.16, 8.93], [0.78, 2.13, 3.93], [1.84, 4.2, 1.66], [2.64, 8.2, 0.15]]}}, "density": {"method": "The volume that VASP's r²SCAN+rVV10 gave after the learned potential's quench.", "known_error": "It was 4% from the measured density (root mean square) in 45 oxide glasses and dense films.", "g_per_cm3": 5.82}, "thermal_conductivity": {"method": "Calculated by the harmonic theory of Allen and Feldman, in r²SCAN+rVV10 without spin, by our plane-wave PAW DFT code. That relaxed the cell's atoms again at its volume, to 0.003 eV/Å, and found its force constants by perturbation theory, at 500 eV and Γ. They were interpolated to 4×4×4 wavevectors, with the long-ranged forces of the Born charges. A mode's diffusivity sums its couplings to the others by the heat flux, and we gave that sum's delta function a Gaussian's standard deviation of 1.2 meV, which is four spacings of the lower half of the modes. The modes have Bose–Einstein statistics, and the structure is frozen at every temperature. Anharmonicity, the long free paths of sound waves, any electrons' heat and a film's interfaces are left out.", "known_error": "It usually reads low, and it failed its check on films. For about 55 bulk oxide glasses at room temperature, it gave a median 0.8 of the measured value, and 0.65 to 1.1 for eight in ten. About a quarter of those were measured as diffusivities, which we multiplied by our own heat capacities. For 19 oxide and nitride films the median was 0.8 too, but that range was 0.5 to 1.6, and it predicted the changes between one laboratory's films no better than assuming none. In–Zn and In–Ga–Zn oxides read 0.45 to 0.75, and no oxide of Hf or Zr could be checked. Other temperatures are nearly unchecked, and the cold values can be much lower still, as Si₃N₄'s was at 100 K.", "at_300_k_w_per_m_k": 0.823, "along_x_y_and_z_at_300_k_w_per_m_k": [0.843, 0.805, 0.821], "by_temperature_w_per_m_k": {"100 K": 0.417, "150 K": 0.575, "200 K": 0.688, "250 K": 0.767, "300 K": 0.823, "400 K": 0.891, "500 K": 0.928, "600 K": 0.95}}, "dielectric_response": {"method": "Perturbation theory in r²SCAN+rVV10 by our DFT code, on a shifted 2×2×2 mesh, with the ions' part from the harmonic modes at Γ. One soft mode can dominate that part in a cell.", "known_error": "These weren't themselves checked against measurements. In 356 oxide cells both constants were a median 2% above those of a method in VASP, whose static constant erred by about 25% against measured oxides. That one was 1.6 to 1.8 times too high for five of nine films with much La or Zr, and only 0.4 to 0.6 of the four highest measured constants, those of Nb₂O₅, SrTa₂O₆, LaLuO₃ and a bismuth borate.", "electronic_dielectric_constant": 3.95, "static_dielectric_constant": 15.1, "mean_born_charges_e": {"Ga": 3.04, "Mg": 2.13, "O": -2.01, "Sn": 3.97}}, "notes_on_the_results": {"remarks": ["1 of the 6 melts showed Bragg peaks at first, and ended amorphous only when cooled again, faster."]}, "run_times": ["r²SCAN+rVV10 relaxation, perturbation theory with a field and Allen–Feldman sums in our DFT code (99 atoms): 555 s on 16 vCPUs (AMD EPYC)."]}